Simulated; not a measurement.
{"formula": "Rb4Ce3TbS8", "space_group": "R-3m", "property": "magnetic ground state among collinear orders", "method": {"name": "r²SCAN+rVV10", "program": "our DFT code", "known_error": "On compounds of Ce, Yb and the actinides in our tests, it told rightly whether a magnet has a net moment or is an antiferromagnet in 29 of 41, and gave moments to 30 of 43 that have no magnetic order. Its competing phases and elements may have used any of our builds. Put on one zero, their energies agreed within 0.13 meV per atom in nine of ten, but about one magnetic run in fifty ended in another state."}, "notes": ["The moments are spins alone, and a site's is that within a sphere whose radius is about 0.4 of its atom's shortest bond.", "Tb is calculated as trivalent, with its 4f electrons held in the core, so their moment and levels are left out. Its PAW file is pslibrary's, regenerated with an added f projector that was set by agreement with VASP.", "r²SCAN leaves the 4f electron of trivalent Ce at the Fermi level, which can make an insulator a metal. A partly filled 4f shell has several states in r²SCAN, and a calculation can end in one that is up to 0.1 eV per atom above the lowest.", "The moment on Ce is the spin alone, without the orbital moment, which opposes the spin and is usually larger."], "caution": "Some of these results are doubtful; see the notes after them.", "structure": {"cell": {"a": 8.395, "c": 22.815}, "sites": [["Rb", "3a", 0, 0, 0], ["Rb", "9e", 0.5, 0, 0], ["Ce", "9d", 0.5, 0, 0.5], ["Tb", "3b", 0, 0, 0.5], ["S", "6c", 0, 0, 0.2333], ["S", "18h", 0.1624, 0.8376, 0.5658]], "relaxed_in": "r²SCAN+rVV10", "starting_structure": "a calculated one from the Alexandria database"}, "values": {"magnetic_order_without_the_4f_moments_of_Tb": "antiferromagnetic", "kind_of_order_is_decided_in_this_method": false, "net_moment_without_the_4f_moments_of_Tb_μB_per_formula_unit": 0.0, "site_moments_without_the_4f_moments_of_Tb_μB": {"Ce": [0.99, -0.99]}, "list_of_orders": [{"order": "the ground state's order (spins opposed in 2/3 of the Ce–Ce pairs at 4.20 Å, 1/3 at 7.27 Å and 1/3 at 7.98 Å)", "energy_meV_per_magnetic_atom": -75}, {"order": "parallel spins", "energy_meV_per_magnetic_atom": 0}, {"order": "spins opposed in none of the Ce–Ce pairs at 4.20 Å, none at 7.27 Å and all at 7.98 Å", "energy_meV_per_magnetic_atom": 0.0}, {"order": "spins opposed in 2/3 of the Ce–Ce pairs at 4.20 Å, 2/3 at 7.27 Å and 2/3 at 7.98 Å", "energy_meV_per_magnetic_atom": 0.2}]}, "ground_state": {"method": "r²SCAN+rVV10", "program": "our DFT code", "energy_above_hull_meV_per_atom": 4}, "notes_on_the_results": {"notes": ["By their coarse meshes of k-points, the list's energies can be several meV off.", "The magnetic order is undecided, since the states that were compared may fill their orbitals differently. The values are for the one that ends lowest. Spins are opposed in 2/3 of the Ce–Ce pairs at 4.20 Å. The spins form (110) layers 2.1 Å apart, two up and two down.", "This is the lowest state found from five collinear starts. The list's distances and energies, per Ce, are from rougher runs with fewer k-points, on the structure relaxed from parallel spins. With the full k-points, and relaxed only where that promised a gain, this state lies 75 meV per Ce below parallel spins. Relaxing this order promised next to no gain, so its structure is the one to which the parallel start relaxed. The list leaves out the state without moments, which lies at +623.", "In our runs on such 4f spins, the parallel order and the best opposed one mostly lie within a few meV, so a difference this large probably comes from another filling of the 4f orbitals. So the order is in doubt.", "Beside the open 4f shell of trivalent Ce, the gap in r²SCAN+rVV10 usually opens at the 4f levels, and one of this size was typically a third of HSE06's in our tests."]}}